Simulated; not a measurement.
{"formula": "LaBiO2Br2", "space_group": "P4mm", "property": "effective masses", "method": {"name": "r²SCAN+rVV10 without spin–orbit coupling or phonons, as the bare bands' conductivity masses, averaged over each edge's carriers at 300 K", "program": "The DFT code and BoltzTraP2 26.3.1", "known_error": "Without spin–orbit coupling, masses in compounds of Tl, Pb, Bi, Po or At can be far off, and in our tests on two lead chalcogenides were about four times the measured ones or more."}, "notes": ["A carrier's mass is the harmonic mean over directions.", "The distance to the next band is the least at one k-point, among the states within 0.1 eV of the edge.", "Spin–orbit coupling on its heavy atoms can change the masses markedly.", "The remaining notes are on the crystal's structure and ground state.", "Without spin–orbit coupling, a wide gap in r²SCAN+rVV10 of an oxide of Bi is typically within about 10% of the measured edge of absorption.", "With spin–orbit coupling a gap in r²SCAN+rVV10 is usually too narrow, so it needn't be nearer the real one than the gap without."], "caution": "The crystal's structure or ground state is in some doubt; see the notes after the results.", "values": {"electron_mass_mₑ": 0.3, "electron_masses_by_direction_mₑ": {"in the ab plane": 0.27, "along c": 0.37}, "electron_density_of_states_mass_mₑ": 0.29, "effective_density_of_conduction_states_at_300_K_per_cm3": 4e+18, "conduction_bottom_at": "Z", "distance_to_the_next_conduction_band_eV": 1.52, "hole_mass_mₑ": 1.7, "hole_masses_by_direction_mₑ": {"in the ab plane": 1.4, "along c": 3.5}, "hole_density_of_states_mass_mₑ": 3.1, "effective_density_of_valence_states_at_300_K_per_cm3": 1.4e+20, "valence_top_at": "R", "distance_to_the_next_valence_band_eV": 0.34}, "structure": {"cell": {"a": 4.038, "c": 7.691}, "sites": [["La", "1a", 0, 0, 0], ["Bi", "1b", 0.5, 0.5, 0.3176], ["O", "2c", 0.5, 0, 0.168], ["Br", "1a", 0, 0, 0.5275], ["Br", "1b", 0.5, 0.5, 0.8157]], "relaxed_in": "r²SCAN+rVV10", "starting_structure": "a calculated one from the Open Quantum Materials Database"}, "ground_state": {"method": "r²SCAN+rVV10", "program": "dft", "energy_above_hull_meV_per_atom": 25, "magnetic_order": "none"}, "notes_on_the_results": {"notes": ["The remaining notes are on the crystal's structure and ground state.", "The crystal's strongest bonds, judged by their lengths, formed layers before its relaxation, and now form a three-dimensional network.", "The crystal lies 25 meV per atom above another structure of this formula, one from our own calculations in space group P2_1/m."]}, "run_times": {"this_property": ["r²SCAN+rVV10 single point with band energies, 2 runs (6 atoms, 64 k-points): 6 s (bands at 49 k-points) and 12 s (bands at 54 k-points) on 4 vCPUs.", "r²SCAN+rVV10 single point with band energies, 4 runs (6 atoms, 64 k-points): from 5 s (bands at 254 k-points) to 21 s (bands at 320 k-points) on 16 vCPUs, summing to 50 s.", "BoltzTraP2, band interpolation and Boltzmann transport (6 atoms, 4 bands, 544 irreducible k-points): 32 s on 4 vCPUs (AMD EPYC).", "Together these used 17 vCPU-minutes."]}}